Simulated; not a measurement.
{"formula": "K(HF)(H2PO4)", "space_group": "P2_1/c", "property": "orbital make-up of the electronic states", "method": {"name": "r²SCAN, with Löwdin's projections of the states", "program": "our DFT code", "known_error": "In our tests on 61 crystals, our DFT code and VASP agreed within 0.05 eV on a centre and 1 point on a share nine times in ten, but another choice of orbitals often changes a share by 10 to 60% of itself, and typically moves a centre by 0.1 eV, or by 0.3 for an early metal's d and 0.7 for a metal's p."}, "notes": ["Our DFT code projects the states on free atoms' orbitals, made orthogonal by Löwdin's method, and our own script averages over energy, so counts and shares are approximate.", "A shell's centre is the mean energy of the middle 80% of its filled states, over all its element's atoms, and its marks are the means around their 10% and 90% points. Its count includes its share of the bonds, so a formally empty shell has one too.", "What a shell has below the lowest energy that is counted, as in the 2s bands of N, O and F, is left out, so its count can be short.", "Energies are from the valence-band top, and states are counted down to −12 eV, or −17 for K 3p. A shell may have gaps between its marks, so its centre is a mean and needn't be a level. Weight in a distant band can pull a mark far out, and the centre too.", "The shares of the highest filled and the lowest empty state are means over any states that are degenerate with them. Those within 0.3 eV can differ, since a flatter band nearby can outweigh that state.", "The remaining notes are on the crystal's structure and ground state.", "The gap in r²SCAN is typically 20 to 30% too narrow, by our tests."], "caution": "Some of these results are doubtful; see the notes after them.", "structure": {"cell": {"a": 6.418, "b": 7.573, "c": 9.455, "beta": 101.02}, "sites": [["K", "4e", 0.1519, 0.2263, 0.0474], ["H", "4e", 0.1066, 0.5218, 0.2365], ["H", "4e", 0.3721, 0.6724, 0.4647], ["H", "4e", 0.398, -0.0154, 0.3394], ["P", "4e", 0.3844, 0.7056, 0.1709], ["O", "4e", 0.2009, 0.578, 0.1294], ["O", "4e", 0.3601, 0.6326, 0.564], ["O", "4e", 0.4012, 0.1173, 0.3507], ["O", "4e", 0.4085, 0.7207, 0.8218], ["F", "4e", 0.0351, 0.0286, 0.8164]], "relaxed_in": "r²SCAN", "starting_structure": "a measured one from the Crystallography Open Database"}, "values": {"filled_shells": {"K 3p": {"electrons_per_atom": 6.0, "centre_eV": -10.31, "lower_mark_eV": -10.4, "upper_mark_eV": -10.2}, "H 1s": {"electrons_per_atom": 0.3, "centre_eV": -6.82, "lower_mark_eV": -8.7, "upper_mark_eV": -3.8}, "P 3p": {"electrons_per_atom": 1.1, "centre_eV": -4.85, "lower_mark_eV": -7.3, "upper_mark_eV": -2.2}, "O 2p": {"electrons_per_atom": 5.0, "centre_eV": -2.54, "lower_mark_eV": -7.0, "upper_mark_eV": -0.2}, "F 2p": {"electrons_per_atom": 5.7, "centre_eV": -2.57, "lower_mark_eV": -5.9, "upper_mark_eV": -1.5}}, "shares_within_0.3_eV_of_the_valence_band_top_percent": {"O 2p": 95, "F 2p": 3, "the rest": 1}, "shares_within_0.3_eV_of_the_conduction_band_bottom_percent": {"H 1s": 10, "O 2p": 2, "the rest": 87}, "shares_of_the_highest_filled_state_percent": {"O 2p": 96, "F 2p": 2, "the rest": 1}, "shares_of_the_lowest_empty_state_percent": {"H 1s": 10, "O 2p": 1, "the rest": 88}}, "ground_state": {"method": "r²SCAN", "program": "our DFT code", "energy_above_hull_meV_per_atom": 0, "magnetic_order": "none"}, "notes_on_the_results": {"notes": ["The highest energy at which K 3p holds most of the states is −10.22 eV, and the next band begins 1.20 eV above that.", "The rest of the states lies in shells that aren't named, such as most elements' outer s, or in no orbital, as between the atoms. At the conduction-band bottom it is so large that the named shells are a poor description. Most metals' empty p shells aren't projected on, so their neighbours' counts and shares take in part of that weight."]}, "run_times": {"this_property": ["Our DFT code, r²SCAN single point with density of states (40 atoms, 48 k-points, 432-point k-mesh for the density of states): 70 s on 16 vCPUs (AMD EPYC)."]}}